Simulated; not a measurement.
{"step": "SiBr2CH3* → SiBrCH3* + Br*", "face": "HfSi(210)", "about": "Part of a network of reactions for the thermal atomic layer deposition of HfSi on itself. The slab was cut from the crystal at rev-vdW-DF2's lattice (a = 6.878, b = 3.778, c = 5.234 Å), and is 6.0 Å thick, with its lowest 42% of atoms held and Si outermost. In rev-vdW-DF2 it had the lowest surface energy of 39 endings of 9 low-index faces that aren't polar, each in its smallest cell, at chemical potentials midway between those of the film's equilibria with its two neighbouring solids. In rev-vdW-DF2's tests of this slab with Cl, CO and an adatom, a finer k-mesh than the energies' moved an energy of adsorption by up to 0.004 eV (0.2%), a wider cell (where the site was the same) by 0.009 eV (0.5%), and more held layers by 0.07 eV (4.1%), where the percentages are of those energies' mean size.", "method": "Plane-wave PAW DFT in our DFT code. rev-vdW-DF2 made the structures and vibrations, from starts that learned potentials proposed, and r²SCAN+rVV10, optB88-vdW and RPBE are single points on those structures. optB88-vdW is close kin to rev-vdW-DF2, so their agreement shows little, and RPBE has no dispersion, so it binds large fragments too weakly. A star marks what is adsorbed. Each fragment is alone in its cell on a clean face, where a film that grows is crowded and rough. Energies are electronic, with no zero-point energy unless they say so. The slab is Hf24Si24, with its lowest 20 atoms held, in a cell of 1.07 nm² by 22.5 Å, with a dipole correction. Its k-mesh is 2×2 shifted for structures and 3×3 for energies, which are extrapolated from a Gaussian smearing of 0.2 eV. Each energy had a search for lower electronic states. rev-vdW-DF2's also tested for a magnet, and the other methods have spin only where it found one. Wavenumbers are with the slab held still, so by the reduced mass the stretch of a bond to one of its atoms is too low, by up to about half where that atom is much the lighter. Reactants and products are each at their lowest found, and apart, from runs that aren't among those timed here. Atoms count as bonded within 1.22 times the sum of their covalent radii plus 0.1 Å, and hollows of different stacking aren't told apart.", "search": "The learned potential PET-MAD began 18 scans and 40 guesses with the bonds half made, and refined the lowest, which it also tried at 24 other places. Another learned potential climbed from 32 copies of the lowest tops. DFT tried 2 of the lowest paths, and a lower one may exist. Moves between sites and conformers are taken to be faster than the step. One calculator jumped between all these structures, which is the likely cause of any warning on its trajectory's energy.", "known_errors": ["Against 15 barriers of small molecules on Ru, Rh, Ir and NiAl, derived from measurements (three are those of functionals that match molecular beams, one of them RPBE), the mean absolute error was 0.41 eV (46% of the mean size) in rev-vdW-DF2, 0.50 (55%) in r²SCAN+rVV10, 0.35 (39%) in optB88-vdW and 0.16 (18%) in RPBE. On average rev-vdW-DF2 put the 7 from the gas 0.56 eV (77%) too low, the 5 splittings on the surface 0.29 eV (31%) too low and the 3 recombinations 0.28 eV (22%) too high. In rev-vdW-DF2, 29 differences between them of over 0.2 eV (0.87 on average) were 58% off, and 86% had the right sign. So rev-vdW-DF2 missed our pass mark (0.2 eV and 25%, with differences under 50% off and 85% right in sign). RPBE met it. Trends between faces are barely tested. No measured case had a halogen, a precursor or a large ligand, or was on Mo or a silicide.", "A random 162 steps were searched again on PET-MAD alone, about three times as hard and from another seed. In rev-vdW-DF2 its top was over 0.1 eV lower (about 14% of a typical barrier) in 24, and that much higher in 11. Only 10 of the lower ones were converged saddles that lead to the products, and those were at most 0.5 eV lower.", "As a test of the program alone, VASP made r²SCAN+rVV10 single points on the same structures for 1099 steps of smaller fragments without spin. Its barriers differed from our DFT code's by a mean 0.004 eV (0.6% of their mean size), and by at most 0.03."], "outcome": "The top is a saddle that was converged on DFT's forces, with a negative curvature along its mode. DFT relaxations from its two sides gave the structures before and after it. Those could stop at 0.05 eV/Å, so either may be a shelf and no true minimum.", "top_above_the_reactants_eV": {"rev-vdW-DF2": 0.07, "r²SCAN+rVV10": 0.1, "optB88-vdW": 0.06, "RPBE": 0.06, "range": "0.04 eV, of values near zero (0.04 eV without RPBE)"}, "reaction_energy_eV": {"rev-vdW-DF2": -0.18, "r²SCAN+rVV10": -0.23, "optB88-vdW": -0.2, "RPBE": -0.32, "range": "0.14 eV, 60% of their mean size (0.05 eV without RPBE)", "signs": "agree"}, "rates": {"about": "By transition-state theory, at kT/h over the highest in free energy of the top and the two sides, with no tunnelling, diffusion or count of equivalent paths. Where two fragments meet, a constant is per site, and is to be multiplied by both coverages. The adsorbate's atoms vibrate harmonically on a rigid slab, with imaginary modes and those under 50 cm⁻¹ raised to that, which understates the entropy of what is loosely bound.", "°C": [200, 300, 400], "forward": {"rev-vdW-DF2_zero_point_change_to_the_top_eV": -0.01, "rev-vdW-DF2_prefactor_over_the_top_at_300_°C_per_s": "5.3e+12", "log10_rate_constant_per_s": {"rev-vdW-DF2": [12.1, 12.2, 12.3], "r²SCAN+rVV10": [11.8, 12.0, 12.1], "optB88-vdW": [12.2, 12.3, 12.4], "RPBE": [12.2, 12.3, 12.4], "range": [0.4, 0.3, 0.3], "range_without_RPBE": [0.4, 0.3, 0.3]}}, "backward": {"rev-vdW-DF2_zero_point_change_to_the_top_eV": -0.01, "rev-vdW-DF2_prefactor_over_the_top_at_300_°C_per_s": "3.5e+12", "log10_rate_constant_per_s": {"rev-vdW-DF2": [10.0, 10.4, 10.8], "r²SCAN+rVV10": [9.2, 9.8, 10.2], "optB88-vdW": [9.9, 10.4, 10.7], "RPBE": [8.6, 9.3, 9.8], "range": [1.4, 1.1, 1.0], "range_without_RPBE": [0.8, 0.6, 0.6]}}}, "in_rev-vdW-DF2": {"apart": {"SiBr2CH3*": "Si to 1 Hf; Br to 1 Hf (×2)", "Br*": "Br to 1 Hf", "SiBrCH3*": "Si to 2 Hf and 1 Si; Br to 1 Hf"}, "along_the_path": {"before": {"eV_against_the_top_on_the_structures_mesh": -0.07, "parting_Si5–Br7_Å": 2.5, "bonded": "Si to 1 Hf; Br to 1 Hf (×2)"}, "top": {"eV_against_the_top_on_the_structures_mesh": 0.0, "parting_Si5–Br7_Å": 2.98, "bonded": "Si to 2 Hf; Br to 1 Hf (×2)"}, "after": {"eV_against_the_top_on_the_structures_mesh": -0.31, "parting_Si5–Br7_Å": 4.54, "bonded": "Si to 2 Hf and 1 Si; Br to 1 Hf (×2)"}}, "at_the_top": {"bonds_to_the_slab_Å": {"Si5–Hf(s)": [2.58, 3.36], "Br6–Hf(s)": [2.75], "Br7–Hf(s)": [2.66]}, "own_bonds_Å": {"C1–H2": 1.1, "C1–H3": 1.1, "C1–H4": 1.1, "C1–Si5": 1.89, "Si5–Br6": 2.47}, "bader_charge_e": -0.83, "bader_charges_e": {"C1": -0.72, "H2": 0.02, "H3": 0.04, "H4": 0.04, "Si5": 0.99, "Br6": -0.61, "Br7": -0.59}, "work_function_eV": {"clean": 4.4, "with_it": 4.49}, "d_band_centre_of_the_bonded_atoms_when_clean_eV": 1.4, "largest_move_of_a_slab_atom_Å": 0.25, "wavenumbers_cm-1": "97i 31 47 54 73 121 124 130 158 165 201 274 665 707 755 1208 1385 1389 2944 3024 3038", "structure_Å": "C1 0.00 0.00 3.27; H2 1.08 -0.22 3.21; H3 -0.14 1.08 3.43; H4 -0.44 -0.54 4.12; Si5 -0.81 -0.52 1.65; Br6 -3.12 -0.08 2.37; Br7 -1.09 -3.39 2.40; Hf(s) -0.30 -0.69 -0.88; Hf(s) -3.30 0.66 -0.28; Hf(s) -0.93 -3.94 -0.20"}}, "run_times": ["a search for a fragment's poses with the learned potential PET-MAD (55 atoms): 317 s on 16 vCPUs (AMD EPYC).", "a search for a step's saddles with the learned potential PET-MAD (55 atoms): 428 s on 16 vCPUs (Intel Xeon).", "rev-vdW-DF2 search for a saddle and its ends in our DFT code, with the learned potential PET-MAD choosing the steps (55 atoms): 472 s on 16 vCPUs (AMD EPYC).", "rev-vdW-DF2 relaxation of a slab in our DFT code (48 atoms): 69 s on 16 vCPUs (Intel Xeon).", "rev-vdW-DF2 single point on a slab in our DFT code, with a search for lower electronic states, 3 runs (48 to 55 atoms): 25 to 248 s each on 16 vCPUs (AMD EPYC, Intel Xeon).", "r²SCAN+rVV10 single point on a slab in our DFT code, with a search for lower electronic states, 2 runs (48 to 55 atoms): 90 to 130 s each on 16 vCPUs (AMD EPYC).", "optB88-vdW single point on a slab in our DFT code, with a search for lower electronic states, 2 runs (48 to 55 atoms): 32 to 50 s each on 16 vCPUs (AMD EPYC).", "RPBE single point on a slab in our DFT code, with a search for lower electronic states, 2 runs (48 to 55 atoms): 24 to 94 s each on 16 vCPUs (AMD EPYC).", "searches for saddles and their ends with a learned potential, and not DFT (55 atoms): 10 s on one shared H100.", "rev-vdW-DF2 force constants of an adsorbate by finite differences in our DFT code, 2 runs (55 atoms): 267 to 377 s each on 16 vCPUs (AMD EPYC, Intel Xeon)."]}